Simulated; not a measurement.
{"formula": "Ca3WO6", "space_group": "P2_1/c", "property": "point defect", "of": {"defect": "C on O's site", "site": ["O", "4e", 0.2609, 0.7251, 0.4279]}, "method": {"name": "HSE06 supercell at one k-point, with the atoms relaxed from where r²SCAN left them after a search in PBEsol, and corrected for its size, with r²SCAN's changes of energy in a larger supercell of 200 atoms", "program": "VASP 6.6.1, with our DFT code for the band gap and the permittivities, and pydefect 0.10.1 for the correction", "known_error": "Only two deep acceptors' levels were checked, which were 0.06 and 0.13 eV deeper than measured; those tests had no larger supercell and no relaxation in the hybrid."}, "notes": ["In such a compound of W, HSE06's gap may be too wide as well as too narrow, and the levels' depths err with it.", "The remaining notes are on the crystal's structure and ground state.", "A real form can lie above another if it is made at high pressure or temperature. DFT can also misrank two forms, as r²SCAN puts rutile above anatase, and hcp Co above bcc.", "In a wide-gap oxide of Ti, V, Nb, Ta, Mo or W, the gap in r²SCAN is typically 0 to 15% below the measured edge of absorption, by our tests."], "caution": "Some of these results are doubtful; see the notes after them.", "structure": {"cell": {"a": 5.527, "b": 5.814, "c": 9.693, "beta": 124.47}, "sites": [["Ca", "2a", 0, 0, 0], ["Ca", "4e", 0.2265, 0.0586, 0.7431], ["W", "2d", 0.5, 0, 0.5], ["O", "4e", 0.1658, 0.1755, 0.4496], ["O", "4e", 0.2609, 0.7251, 0.4279], ["O", "4e", 0.3912, 0.0545, 0.2753]], "relaxed_in": "r²SCAN", "starting_structure": "a measured one from the Crystallography Open Database"}, "values": {"host_band_gap_eV": 4.74, "stable_charges": null, "transition_levels": [{"charges": "+4/+1", "above_valence_band_eV": null, "below_conduction_band_eV": null}, {"charges": "+1/0", "above_valence_band_eV": 3.19, "below_conduction_band_eV": 1.55}, {"charges": "0/-2", "above_valence_band_eV": 3.19, "below_conduction_band_eV": 1.55}]}, "ground_state": {"method": "r²SCAN", "program": "our DFT code", "energy_above_hull_meV_per_atom": 8, "magnetic_order": "none"}, "notes_on_the_results": {"notes": ["Charges from +4 to −2 were calculated, in a supercell of 80 atoms whose images lie 11.1 Å apart. There, at one mean-value k-point, away from Γ, VASP relaxed 163 defect structures with PBEsol, and then, with r²SCAN, the best at each charge that the defect held. A relaxation stops, often at its first step in the second functional, once it is predicted to gain under 4 meV more in the first or 8 meV in the second, and that gain is counted. One that runs out of steps may have up to 50 meV left. The size correction (after Kumagai and Oba) uses a static permittivity of 19 to 33 by axis. Each of three sites of O had its own search through the charges. The numbers here are for the site O2, on which the defect costs least in r²SCAN, to within 0.05 eV, at a charge of 0.", "VASP then relaxed the perfect cell and seven of the defect's structures in HSE06, on the same lattice. The perfect cell's atoms moved by up to 0.01 Å, which gained 0.06 eV, and the defect's structures were given the same moves beforehand. The valence-band top is the perfect cell's highest level, moved by r²SCAN's step from its k-point to the true top. The gap of 4.74 eV is HSE06's by our DFT code on r²SCAN's structure, plus the 0.06 eV by which relaxing widened it at the cell's k-point. These values leave out spin–orbit coupling, which narrows the ground state's gap by 0.07 eV.", "The study in r²SCAN has these doubts. The closed shell at a charge of +2 came out unstable beside a stable open one, from whose structure it wasn't started. So a lower form or spin of it may have been missed, and its energy and levels aren't settled. That charge may be the lowest in mid-gap, so the energy there isn't settled. The hybrid started only from its structures, so a level beside a charge of +2 isn't settled here either.", "With r²SCAN, VASP also relaxed the states that are stable or nearly so in a larger supercell, of 200 atoms whose images lie 14.8 Å apart, and corrected them likewise. That changed their energies by −0.09 eV at +4, −0.03 eV at +3, 0.00 eV at +2, +0.02 eV at +1, +0.06 eV at 0, −0.01 eV at −1 and −0.09 eV at −2. HSE06 wasn't run in that cell, and its energies at those charges are given the same changes.", "As the Fermi level rises through the gap, the defect's charge seems to go from +4 to +1, then 0, then −2. (+4/+1) isn't settled, and came out 3.14 eV above the valence-band top and 1.60 eV below the conduction-band bottom. It takes more than one electron at once (negative U), and there the charge +3 lies 0.17 eV higher and +2 lies 0.20 eV higher. (+1/0) lies 3.19 eV above the valence-band top and 1.55 eV below the conduction-band bottom. (0/−2) lies 3.19 eV above the valence-band top and 1.55 eV below the conduction-band bottom. It takes more than one electron at once (negative U), and there the charge −1 lies 0.29 eV higher.", "Counting from the valence-band top, the study from r²SCAN's energies, in HSE06's gap of 4.68 eV on r²SCAN's structure, has (+4/+1) at 2.96 eV; (+1/−2) at 3.14 eV. Not all of that study's levels are settled.", "At a charge of −2, it has 1 W at 1.79 Å and 2 Ca at 2.39 to 2.42 Å, where O had 1 W at 1.93 Å and 2 Ca at 2.33 to 2.36 Å. At a charge of 0, it has 1 O at 1.53 Å, 1 W at 1.90 Å and 1 Ca at 2.52 Å, where O had 1 W at 1.93 Å and 2 Ca at 2.33 to 2.36 Å (of which 1 Ca is now 2.77 Å away), and lies 0.7 Å off the site. At a charge of +1, with one unpaired electron and 52% of the atoms' spin on one C, it has 1 O at 1.41 Å and 1 W at 2.01 Å, where O had 1 W at 1.93 Å and 2 Ca at 2.33 to 2.36 Å (of which 2 Ca are now 2.55 to 2.95 Å away), and lies 0.8 Å off the site. At a charge of +4, it has 2 O at 1.27 Å and 1 W at 2.07 Å, where O had 1 W at 1.93 Å and 2 Ca at 2.33 to 2.36 Å (of which 2 Ca are now 3.00 to 4.02 Å away), and lies 1.7 Å off the site, and one O atom has moved 1.5 Å towards the defect's site.", "At a charge of +2 it can rearrange, but the best such structure that was found misses being stable by 0.20 eV where it comes nearest: it has 1 O at 1.28 Å and 1 W at 2.04 Å, where O had 1 W at 1.93 Å and 2 Ca at 2.33 to 2.36 Å (of which 2 Ca are now 2.65 to 3.57 Å away), and lies 1.4 Å off the site.", "The defect's own relaxation in HSE06 gained 0.06 eV at +4, 0.07 eV at +3, 0.02 eV at +2, 0.02 eV at +1, 0.02 eV at 0, 0.01 eV at −1 and 0.02 eV at −2.", "The following capture's numbers are only for information, and aren't settled, since one of its two states isn't counted as stable. At a charge of −2 the defect can capture a hole from the valence-band top, which frees 2.91 eV. The atoms then move, by 3.3 amu^½ Å in mass-weighted distance, and give 1.18 eV to phonons, so the emission peaks at 1.72 eV. Of that relaxation, 0.44 eV is the correction for the cell's size, mostly for the ions' polarisation beyond it. The motion and its forces are only those within the cell. By the forces that set off that motion, the phonons' mean energy is 59 meV, and so the Huang–Rhys factor is 20. That makes the band 0.62 eV wide at half its height in the cold, and 0.69 eV at 300 K. The two states' parabolas cross 0.63 eV up, which is the classical barrier to capture without light. Any error in HSE06's gap passes into these energies. This capture is at the level (−1/−2), 2.91 eV above the valence-band top and 1.83 eV below the conduction-band bottom. That isn't among the levels above, since the state at a charge of −1 misses being stable by 0.29 eV where it comes nearest. In that state, with one unpaired electron and 51% of the atoms' spin on one C, it has 1 W at 1.89 Å and 2 Ca at 2.44 to 2.47 Å, where O had 1 W at 1.93 Å and 2 Ca at 2.33 to 2.36 Å.", "The levels on the other sites are only for information, and are from r²SCAN's energies in the first supercell, counted from HSE06's valence-band top. On O1 it costs 0.46 eV less in mid-gap, and has (+4/0) at 3.13 eV; (0/−2) at 3.27 eV. On O3 it costs 0.08 eV more in mid-gap, and has (+4/+1) at 2.92 eV; (+1/0) at 3.18 eV; (0/−2) at 3.33 eV.", "No charge more positive than +4 was calculated, though it may reach one, so a level may be missing. Only the nearest neighbours are listed, so longer bonds may be left out. An element's sites are numbered in the order in which the structure lists them.", "The remaining notes are on the crystal's structure and ground state.", "The crystal lies 8 meV per atom above another structure of this formula, one from the Materials Project in space group R-3."]}, "run_times": {"this_property": ["Our DFT code, r²SCAN single point (20 atoms, 36 k-points): 11 s on 4 vCPUs (Intel Xeon Platinum 8488C).", "Our DFT code, HSE06 single point with band energies (20 atoms, 24 k-points, bands at 6 k-points): 92 s on 16 vCPUs (Intel Xeon).", "Our DFT code, r²SCAN single point with band energies (20 atoms, 72 k-points, bands at 4 k-points): 17 s on 4 vCPUs (Intel Xeon).", "Our DFT code, r²SCAN DFPT Γ-point phonons, permittivity and Born charges with their ground state (20 atoms, 36 k-points, further k-points of its own for the field's response): 55 s on 16 vCPUs (AMD EPYC).", "pydefect, finite-size charge corrections, 159 runs: 1 to 5 s each on 4 vCPUs, summing to 5.8 min.", "Its runs, timed or not, include those on the perfect crystal, and the semilocal search for the defect's structures."]}}